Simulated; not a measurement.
{"step": "Ru(acac)3* → Ru(acac)2* + acac*", "covered_by": "B*, 18 in the cell, or 10.6 a nm²", "abbreviations": {"acac": "acetylacetonate, C5H7O2"}, "face": "Ru(10-15)", "about": "Part of a network of reactions for the thermal atomic layer deposition of Ru on itself. The slab was cut from the crystal at rev-vdW-DF2's lattice (a = 2.711, c = 4.276 Å), and is 7.2 Å thick, with its lowest 50% of atoms held. It has narrow (0001) terraces, between steps of both close-packed sorts. In rev-vdW-DF2's tests of this slab with Cl, CO and an adatom, a finer k-mesh than the energies' moved an energy of adsorption by up to 0.01 eV (0.6%), a wider cell (where the site was the same) by 0.01 eV (0.6%), and more held layers by 0.13 eV (7.0%), where the percentages are of those energies' mean size.", "method": "Plane-wave PAW DFT in our DFT code. rev-vdW-DF2 made the structures and vibrations, from starts that learned potentials proposed, and r²SCAN+rVV10, optB88-vdW and RPBE are single points on those structures. optB88-vdW is close kin to rev-vdW-DF2, so their agreement shows little. RPBE has no dispersion, so it binds large fragments too weakly, to the slab and to each other. A star marks what is adsorbed. Energies are electronic, with no zero-point energy unless they say so. PET-MAD ran with D3 dispersion. The slab is Ru100, with its lowest 50 atoms held, in a cell of 1.69 nm² by 30 Å, with a dipole correction. Its k-mesh is 2×2 shifted for structures and 2×2 shifted for energies, which are extrapolated from a Gaussian smearing of 0.2 eV. Each energy had a search for lower electronic states. rev-vdW-DF2's also tested for a magnet, and the other methods have spin only where it found one. In a bond or a structure the slab's atoms are marked (s) and the layer's (l), and z is from the slab's highest atom under the layer alone. Atoms count as bonded within 1.22 times the sum of their covalent radii plus 0.1 Å, and hollows of different stacking aren't told apart. Wavenumbers are with the slab held still, so by the reduced mass the stretch of a bond to one of its atoms is too low, by up to about half where that atom is much the lighter. The layer is held still too, so the stretch of a heavy atom's bond to one of its light atoms can be several times too low. The layer serves as the surface. Its atoms stay near their places in the lowest arrangement found in which all touch the slab, and none of the slab's moves by over about 1.8 Å. Each energy is taken against that layer alone. Whatever the equation names is added to the whole layer. Whether such a layer would form, or last at a process's temperature, isn't tested here. Each reactant and product is at its lowest found, in a cell of its own with the whole layer.", "the_layer_alone_in_rev-vdW-DF2": {"copies_by_their_bonds": {"B to 5 Ru": 13, "B to 4 Ru": 4, "B to 3 Ru": 1}, "contacts_of_bonding_length_between_copies": {"B–B": 11}, "it_rebuilds_the_face": "It moves atoms of the slab by up to about 1.5 Å."}, "search": "The learned potential PET-MAD began 32 scans, and refined the lowest. DFT tried 3 of its lowest paths, and a lower one may exist. Moves between sites are taken to be faster than the step.", "known_errors": ["Against 15 barriers of small molecules on Ru, Rh, Ir and NiAl, derived from measurements (three are those of functionals that match molecular beams, one of them RPBE), the mean absolute error was 0.41 eV (46% of the mean size) in rev-vdW-DF2, 0.50 (55%) in r²SCAN+rVV10, 0.35 (39%) in optB88-vdW and 0.16 (18%) in RPBE. On average rev-vdW-DF2 put the 7 from the gas 0.56 eV (77%) too low, the 5 splittings on the surface 0.29 eV (31%) too low and the 3 recombinations 0.28 eV (22%) too high. In rev-vdW-DF2, 29 differences between them of over 0.2 eV (0.87 on average) were 58% off, and 86% had the right sign. So rev-vdW-DF2 missed our pass mark (0.2 eV and 25%, with differences under 50% off and 85% right in sign). RPBE met it. Trends between faces are barely tested. No measured case had a halogen, a precursor or a large ligand, or was on Mo or a silicide.", "In all 26 whole reactions that were checked against tabulated enthalpies (of metal halides, carbonyls and RuO₄), all four methods put the way from the gaseous precursor to the film too far uphill, by a mean 1.6 to 1.9 eV a molecule (47% to 57% of the mean size). Their spread doesn't show this error, and how it's shared among the steps is unknown.", "That check is of clean faces. Among spectators only two values were checked, water's binding among O on Ru and CO's barrier to burning among O on Rh (with 0.44 of a layer, against the measured 0.5), and the mean absolute error was 0.18 eV (20% of the mean size) in rev-vdW-DF2, 0.33 (37%) in r²SCAN+rVV10, 0.18 (21%) in optB88-vdW and 0.27 (30%) in RPBE. These are too few for a pass.", "A lower arrangement may exist. A fragment that is no step's reactant has seldom had such a start.", "Of 161 random states and tops on covered faces, a search twice as long from another seed found one lower by over 0.1 eV for 29 (18%), by 1.12 eV at most, and only a higher one for 25. It found one for 1 of the 2 that had none.", "In 14 random cases with no spin in the narrower cells, VASP's r²SCAN+rVV10 gave the saddles' heights over their two ends within 0.008 eV of this program's on average (1.0% of their mean size), and 0.04 eV at worst."], "outcome": "The top is a saddle that was converged on DFT's forces, with a negative curvature along its mode. DFT relaxations from its two sides gave the structures before and after it. Those could stop at 0.05 eV/Å, so either may be a shelf and no true minimum. It's the highest point of a path of several stages, not all of which DFT followed. The reactants are still whole on both sides of this saddle, so it only changes how they're bound. A further search went on from there towards the products, and its top lies 1.47 eV lower in rev-vdW-DF2.", "top_above_the_reactants_eV": {"covered": {"rev-vdW-DF2": 0.7, "r²SCAN+rVV10": 0.71, "optB88-vdW": 0.68, "RPBE": 0.82, "range": "0.14 eV, 19% of their mean size (0.03 eV without RPBE)"}, "clean": {"rev-vdW-DF2": 0.64, "r²SCAN+rVV10": 0.67, "optB88-vdW": 0.75, "RPBE": 0.97}}, "top_above_the_free_molecule_eV": {"covered": {"rev-vdW-DF2": -2.48, "r²SCAN+rVV10": -2.93, "optB88-vdW": -2.46, "RPBE": 0.71, "range": "3.64 eV, 170% of their mean size (0.47 eV without RPBE)", "signs": "differ, but only by RPBE's"}, "clean": {"rev-vdW-DF2": -4.96, "r²SCAN+rVV10": -5.76, "optB88-vdW": -4.88, "RPBE": -0.48}}, "rise_of_the_top_from_the_clean_face_eV": {"rev-vdW-DF2": 2.48, "r²SCAN+rVV10": 2.83, "optB88-vdW": 2.42, "RPBE": 1.19, "range": "1.64 eV, 74% of their mean size (0.41 eV without RPBE)", "signs": "agree"}, "rates": {"about": "By transition-state theory, at kT/h over the highest in free energy of the top and the two sides, with no tunnelling, diffusion or count of equivalent paths. Where two fragments meet, a constant is per site, and is to be multiplied by both coverages. The adsorbate's atoms vibrate harmonically on a rigid slab, with imaginary modes and those under 50 cm⁻¹ raised to that, which understates the entropy of what is loosely bound. They leave out the layer's own vibrations and the entropy of its arrangements. The products apart have no energy here, so no rise to them is counted.", "°C": [200, 300, 400], "forward": {"rev-vdW-DF2_zero_point_change_to_the_top_eV": -0.05, "rev-vdW-DF2_prefactor_over_the_top_at_300_°C_per_s": "3.8e+13", "log10_rate_constant_per_s": {"rev-vdW-DF2": [6.5, 7.8, 8.7], "r²SCAN+rVV10": [6.4, 7.7, 8.7], "optB88-vdW": [6.7, 8.0, 8.9], "RPBE": [5.3, 6.8, 7.9], "range": [1.4, 1.2, 1.0], "range_without_RPBE": [0.3, 0.3, 0.2]}}, "from_the_gas": {"about": "Of an ideal gas that is trapped at every collision, and then either leaves or takes this step, on 15 sites a nm².", "collisions_per_site_and_s_at_10_Pa": [4000.0, 3700.0, 3400.0], "log10_chance_per_collision": {"rev-vdW-DF2": [0.0, 0.0, 0.0], "r²SCAN+rVV10": [0.0, 0.0, 0.0], "optB88-vdW": [0.0, 0.0, 0.0], "RPBE": [-16.2, -14.8, -13.8], "range": [16.2, 14.8, 13.8], "range_without_RPBE": [0.0, 0.0, 0.0]}}}, "in_rev-vdW-DF2": {"apart": {"Ru(acac)3*": "C to 1 Ru (×4); O to 1 Ru (×2)"}, "along_the_path": {"before": {"eV_against_the_top_on_the_structures_mesh": -0.73, "parting_Ru1–O35_Å": 2.04, "bonded": "Ru to 1 Ru; C to 1 Ru (×4); O to 1 Ru (×2)"}, "top": {"eV_against_the_top_on_the_structures_mesh": 0.0, "parting_Ru1–O35_Å": 2.12, "bonded": "Ru to 1 Ru; C to 1 Ru (×4); O to 1 Ru (×2)"}, "after": {"eV_against_the_top_on_the_structures_mesh": -1.63, "parting_Ru1–O35_Å": 2.15, "bonded": "Ru to 1 B and 2 Ru; C to 1 Ru (×4); O to 1 Ru (×3)"}}, "at_the_top": {"bonds_to_the_slab_Å": {"Ru1–Ru(s)": [2.75], "C22–Ru(s)": [2.21], "C24–Ru(s)": [2.31], "O29–Ru(s)": [2.07], "C36–Ru(s)": [2.3], "C38–Ru(s)": [2.34], "O43–Ru(s)": [2.08]}, "own_bonds_Å": {"C2–C6": 1.51, "Ru1–O7": 2.03, "C6–O7": 1.28, "C6–C8": 1.41, "C8–C10": 1.4, "C10–C11": 1.51, "Ru1–O15": 2.04, "C10–O15": 1.29, "C16–C20": 1.5, "Ru1–O21": 2.01, "C20–O21": 1.27, "C20–C22": 1.44, "C22–C24": 1.44, "C24–C25": 1.5, "Ru1–O29": 2.1, "C24–O29": 1.38, "C30–C34": 1.51, "Ru1–O35": 2.12, "C34–O35": 1.27, "C34–C36": 1.46, "C36–C38": 1.44, "C38–C39": 1.5, "C38–O43": 1.32}, "bader_charge_e": -0.52, "bader_charges_e": {"Ru1": 1.33, "C2": 0.02, "C6": 0.75, "O7": -1.05, "C8": -0.06, "C10": 0.72, "C11": 0.02, "O15": -1.06, "C16": 0.01, "C20": 0.77, "O21": -1.07, "C22": -0.13, "C24": 0.47, "C25": 0.04, "O29": -1.0, "C30": 0.0, "C34": 0.81, "O35": -1.11, "C36": -0.15, "C38": 0.6, "C39": 0.03, "O43": -1.02}, "work_function_eV": {"the_layer_alone": 5.22, "with_it": 3.91}, "moment_of_the_cell_μB": 0.47, "wavenumbers_cm-1": "55i 25 33 46 56 63 74 82 83 89 99 103 108 112 121 139 153 163 168 175 185 200 204 205 217 220 227 243 253 255 273 277 296 325 337 371 377 386 408 421 431 438 482 519 533 540 572 583 593 598 627 643 656 665 760 762 775 819 868 889 896 930 933 972 981 987 989 990 998 1001 1003 1007 1011 1014 1016 1108 1141 1176 1200 1204 1250 1262 1283 1336 1339 1340 1342 1345 1346 1387 1390 1397 1401 1404 1405 1412 1417 1420 1421 1422 1425 1432 1444 1449 1463 1484 1505 1527 2917 2921 2922 2932 2949 2952 2983 2986 2996 3001 3006 3010 3021 3035 3040 3041 3048 3048 3048 3053 3113", "structure_Å": "Ru1 0.00 0.00 2.47; C2 -2.85 -0.05 5.70; H3 -2.84 -0.49 6.70; H4 -3.16 1.01 5.78; H5 -3.59 -0.56 5.07; C6 -1.50 -0.13 5.03; O7 -1.50 0.26 3.81; C8 -0.38 -0.56 5.76; H9 -0.53 -0.84 6.80; C10 0.92 -0.61 5.24; C11 2.08 -1.01 6.12; H12 2.85 -0.23 6.10; H13 2.54 -1.93 5.73; H14 1.76 -1.18 7.16; O15 1.26 -0.35 4.03; C16 -0.66 -4.25 2.72; H17 -1.14 -4.22 3.71; H18 0.00 -5.12 2.64; H19 -1.46 -4.35 1.96; C20 0.08 -2.96 2.48; O21 -0.63 -1.90 2.57; C22 1.49 -2.98 2.24; H23 2.02 -3.84 2.66; C24 2.31 -1.87 1.84; C25 3.75 -1.83 2.25; H26 3.81 -1.36 3.25; H27 4.34 -1.21 1.56; H28 4.20 -2.83 2.28; O29 1.80 -0.62 1.58; C30 1.17 4.30 2.59; H31 0.89 5.24 2.08; H32 2.14 3.96 2.22; H33 1.27 4.51 3.67; C34 0.14 3.22 2.39; O35 0.57 2.04 2.48; C36 -1.23 3.67 2.20; H37 -1.41 4.69 2.54; C38 -2.36 2.79 2.14; C39 -3.67 3.10 2.82; H40 -3.65 2.62 3.82; H41 -3.81 4.18 2.94; H42 -4.51 2.67 2.25; O43 -2.17 1.52 1.82; Ru(s) -0.92 1.23 0.19; Ru(s) 1.78 -3.27 0.07; Ru(s) 1.37 -0.37 -0.42; Ru(s) -2.08 3.83 0.06"}}, "notes": ["Ru(acac)3* is bound differently on the clean face (Ru to 2 Ru; O to 1 Ru (×4); C to 1 Ru (×3); C to 2 Ru), so the two faces' values are of unlike states.", "Ru(acac)3* is taken as it lands from the gas, with no full bond from its Ru to the slab. A form with one may be much lower, and may be the one in which it lands on another face."], "doubts": ["Some of these results are doubtful; see the notes after them."], "notes_on_the_results": {"doubts": ["Ru(acac)3* moves an atom of the slab or the layer by 0.83 Å, so it doesn't simply lie on the face as that was cut.", "Ru(acac)3* had the program's warning on its electronic state: unconfirmed state.", "The top moves an atom of the slab or the layer by 0.88 Å, so it doesn't simply lie on the face as that was cut."]}, "run_times": ["a search for a fragment's layers with the learned potential PET-MAD (140 atoms): 4,195 s on 16 vCPUs (Intel Xeon).", "anneals by molecular dynamics, and relaxations with a learned potential, and not DFT (118 atoms): 108 s on one shared H100.", "relaxations with a learned potential, and not DFT (118 atoms): 1 s on one shared H100.", "rev-vdW-DF2 relaxation of a slab in our DFT code, 5 runs (118 atoms): 183 to 480 s each on 16 vCPUs (AMD EPYC, Intel Xeon).", "rev-vdW-DF2 single point on a slab in our DFT code, with a search for lower electronic states, 4 runs (118 to 161 atoms): 89 to 2,733 s each on 16 vCPUs (Intel Xeon).", "a search for a fragment's poses with the learned potential PET-MAD (161 atoms): 3,137 s on 16 vCPUs (AMD EPYC).", "a search for a step's saddles with the learned potential PET-MAD, 2 runs (161 atoms): 3,419 to 3,993 s each on 16 vCPUs (AMD EPYC).", "rev-vdW-DF2 search for a saddle and its ends in our DFT code, with the learned potential PET-MAD choosing the steps, 2 runs (161 atoms): 1,955 to 10,129 s each on 16 vCPUs (AMD EPYC).", "r²SCAN+rVV10 single point on a slab in our DFT code, with a search for lower electronic states (118 atoms): 303 s on 16 vCPUs (AMD EPYC).", "optB88-vdW single point on a slab in our DFT code, with a search for lower electronic states, 2 runs (118 to 161 atoms): 78 to 1,618 s each on 16 vCPUs (AMD EPYC, Intel Xeon).", "RPBE single point on a slab in our DFT code, with a search for lower electronic states, 2 runs (118 to 161 atoms): 90 to 1,500 s each on 16 vCPUs (Intel Xeon).", "a single point in our DFT code, with no result as it passed its time limit: 10,804 s on 16 vCPUs (Intel Xeon).", "r²SCAN+rVV10 single point on a slab in our DFT code, with a search for lower electronic states (161 atoms): 4,299 s on 32 vCPUs (AMD EPYC).", "rev-vdW-DF2 force constants of an adsorbate by finite differences in our DFT code, 8 runs (161 atoms): 1,765 to 3,876 s each on 16 vCPUs (AMD EPYC, Intel Xeon)."]}